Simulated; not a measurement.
{"formula": "CaY2Te4", "space_group": "P2/m", "property": "effective masses", "method": {"name": "r²SCAN+rVV10 without spin–orbit coupling or phonons, as the bare bands' conductivity masses, averaged over each edge's carriers at 300 K", "program": "The DFT code and BoltzTraP2 26.3.1", "known_error": "In our tests against HSE06 with spin–orbit coupling, r²SCAN's mean masses were 8% off for the electrons of 12 semiconductors and 13% off for the holes of nine, which were mostly too light."}, "notes": ["A carrier's mass is the harmonic mean over directions.", "The distance to the next band is the least at one k-point, among the states within 0.1 eV of the edge.", "Spin–orbit coupling on its heavy atoms can change the masses markedly.", "The remaining notes are on the crystal's structure and ground state.", "Without spin–orbit coupling, a narrow gap in r²SCAN+rVV10 of a compound of Sb, Te, Hg or Tl can be too wide as well as too narrow.", "With spin–orbit coupling a gap in r²SCAN+rVV10 is usually too narrow, so it needn't be nearer the real one than the gap without."], "values": {"electron_mass_mₑ": 0.38, "electron_masses_by_direction_mₑ": {"along b": 0.25, "along [101]": 0.29, "along [10−1]": 2.6}, "electron_density_of_states_mass_mₑ": 0.57, "effective_density_of_conduction_states_at_300_K_per_cm3": 1.1e+19, "conduction_bottom_at": "Γ", "distance_to_the_next_conduction_band_eV": 1.21, "hole_mass_mₑ": 0.55, "hole_masses_by_direction_mₑ": {"at 6° from a": 0.42, "along b": 0.5, "at 6° from the normal to the ab plane": 0.91}, "hole_density_of_states_mass_mₑ": 0.72, "effective_density_of_valence_states_at_300_K_per_cm3": 1.5e+19, "valence_top_at": "Γ", "distance_to_the_next_valence_band_eV": 0.0}, "structure": {"cell": {"a": 7.498, "b": 4.386, "c": 7.654, "beta": 108.14}, "sites": [["Ca", "1a", 0, 0, 0], ["Y", "1f", 0, 0.5, 0.5], ["Y", "1g", 0.5, 0, 0.5], ["Te", "2m", 0.2474, 0, 0.7409], ["Te", "2n", 0.2597, 0.5, 0.2526]], "relaxed_in": "r²SCAN+rVV10", "starting_structure": "a calculated one from the Materials Project"}, "ground_state": {"method": "r²SCAN+rVV10", "program": "dft", "energy_above_hull_meV_per_atom": 13, "magnetic_order": "none"}, "run_times": {"this_property": ["r²SCAN+rVV10 single point with band energies, 5 runs (7 atoms, 96 k-points): from 10 s (bands at 72 k-points) to 14 s (bands at 320 k-points) on 16 vCPUs (AMD EPYC), summing to 60 s.", "BoltzTraP2, band interpolation and Boltzmann transport (7 atoms, 5 bands, 578 irreducible k-points): 6 s on 4 vCPUs (AMD EPYC).", "Together these used 16 vCPU-minutes."]}}